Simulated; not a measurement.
{"formula": "Cs2Ni2PaS4", "space_group": "C2/m", "property": "orbital make-up of the electronic states", "method": {"name": "r²SCAN, with Löwdin's projections of the states", "program": "our DFT code", "known_error": "In our tests on 61 crystals, our DFT code and VASP agreed within 0.05 eV on a centre and 1 point on a share nine times in ten, but another choice of orbitals often changes a share by 10 to 60% of itself, and typically moves a centre by 0.1 eV, or by 0.3 for an early metal's d and 0.7 for a metal's p."}, "notes": ["Our DFT code projects the states on free atoms' orbitals, made orthogonal by Löwdin's method, and our own script averages over energy, so counts and shares are approximate.", "A shell's centre is the mean energy of the middle 80% of its filled states, over all its element's atoms, and its marks are the means around their 10% and 90% points. Its count includes its share of the bonds, so a formally empty shell has one too.", "Energies are from the valence-band top, and states are counted down to −12 eV, or −17 for Cs 5p, Pa 6d and S 3p. A shell may have gaps between its marks, so its centre is a mean and needn't be a level. Weight in a distant band can pull a mark far out, and the centre too.", "In reality the 5f states of Pa are much changed by spin–orbit coupling and by correlation, which are left out, so their figures are only a rough guide.", "The shares of the highest filled and the lowest empty state are means over any states that are degenerate with them. Those within 0.3 eV can differ, since a flatter band nearby can outweigh that state.", "The rest of the states lies in shells that aren't named, such as most elements' outer s, or in no orbital, as between the atoms. Most metals' empty p shells aren't projected on, so their neighbours' counts and shares take in part of that weight.", "The empty d shell of Cs isn't projected on, so the other atoms' shares take in part of that weight.", "The d shell of Pa is wide enough to take in part of the neighbours' states, so its weight in the filled states can be too high.", "These states are calculated without spin–orbit coupling, which would split Cs 5p.", "The remaining notes are on the crystal's structure and ground state.", "Few compounds of Pa have been made, so a missing competing phase is likelier than usual.", "r²SCAN's large moments can open a gap in a chalcogenide or pnictide of Fe, Co or Ni that is really a metal, as FeSe is, though a real gap may also be over twice as wide.", "r²SCAN can choose the wrong magnetic order, or give one to a crystal that really has none."], "caution": "The crystal's structure or ground state is in some doubt; see the notes after the results.", "values": {"filled_shells": {"Cs 5p": {"electrons_per_atom": 5.9, "centre_eV": -9.9, "lower_mark_eV": -10.6, "upper_mark_eV": -9.3}, "Ni 3d": {"electrons_per_atom": 8.8, "centre_eV": -1.43, "lower_mark_eV": -3.9, "upper_mark_eV": -0.3}, "Pa 6d": {"electrons_per_atom": 2.9, "centre_eV": null, "lower_mark_eV": null, "upper_mark_eV": -1.0}, "Pa 5f": {"electrons_per_atom": 1.7, "centre_eV": -1.76, "lower_mark_eV": -4.3, "upper_mark_eV": -0.3}, "S 3p": {"electrons_per_atom": 4.7, "centre_eV": -4.08, "lower_mark_eV": -5.5, "upper_mark_eV": -2.0}}, "shares_within_0.3_eV_of_the_valence_band_top_percent": {"Ni 3d": 65, "S 3p": 17, "Pa 5f": 9, "Pa 6d": 3, "the rest": 5}, "shares_within_0.3_eV_of_the_conduction_band_bottom_percent": {"Ni 3d": 57, "Pa 5f": 19, "S 3p": 15, "Pa 6d": 4, "the rest": 5}, "shares_of_the_highest_filled_state_percent": {"Ni 3d": 44, "S 3p": 34, "Pa 6d": 11, "the rest": 10}, "shares_of_the_lowest_empty_state_percent": {"Ni 3d": 67, "Pa 5f": 13, "S 3p": 12, "Pa 6d": 3, "the rest": 5}}, "structure": {"cell": {"a": 14.068, "b": 3.905, "c": 8.236, "beta": 107.95}, "sites": [["Cs", "4i", 0.1426, 0, 0.5638], ["Ni", "4i", 0.3203, 0, 0.0135], ["Pa", "2a", 0, 0, 0], ["S", "4i", 0.1964, 0, 0.1413], ["S", "4i", 0.4758, 0, 0.2144]], "relaxed_in": "r²SCAN", "starting_structure": "a calculated one from the Alexandria database"}, "ground_state": {"method": "r²SCAN", "program": "our DFT code", "energy_above_hull_meV_per_atom": 22, "magnetic_order": "antiferromagnetic"}, "notes_on_the_results": {"notes": ["Part of Pa 6d lies far down, among the s bands, which pull its lower mark down to −13.8 eV, and can pull its centre too, which comes out at −5.25 eV, so neither is given as a value.", "The highest energy at which Cs 5p holds most of the states is −9.23 eV, and the next band begins 2.90 eV above that.", "The remaining notes are on the crystal's structure and ground state.", "In its magnetic order, a distortion shifts atoms by up to 0.02 Å, which is averaged out in the structure that is given."]}, "run_times": {"this_property": ["Our DFT code, r²SCAN single point with density of states (18 atoms, 80 k-points, 504-point k-mesh for the density of states, spin-polarised): 3.7 min on 16 vCPUs (Intel Xeon)."]}}